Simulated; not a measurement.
{"formula": "Nb2Mn3Ru", "space_group": "P6_3/mmc", "property": "magnetic moments under pressure", "method": {"name": "r²SCAN, from cells of slightly less and more volume with the shape and atoms relaxed, at 0 K", "program": "dft", "known_error": "In our tests of r²SCAN on three strongly magnetic metals, the net moment's fall with pressure was within 12% of the measured one in two of them, but three times too small in YFe₂, and in 29 crystals whose d ln m/d ln V was 1 or more, another meta-GGA found no magnetic order in half, and typically differed by a factor of two in the rest."}, "notes": ["r²SCAN can give V, Cr or Mn moments that are too large, or that the real metal lacks, and may then make it far too soft. In one test, on ten metals in which a third or more of the atoms were of those elements and had at least 1 μB, three bulk moduli were 24 to 43% below the measured ones, and the rest within 18%.", "The remaining notes are on the crystal's structure and ground state.", "A non-collinear magnetic order, of which none was calculated, may be lower.", "r²SCAN can give a metal moments that are too large, or that the real one lacks, and can choose the wrong order.", "r²SCAN's large moments on Mn made several metals' volumes over 5% too large in our tests."], "caution": "The crystal's structure or ground state is in some doubt; see the notes after the results.", "structure": {"cell": {"a": 4.992, "c": 8.219}, "sites": [["Nb", "4f", "1/3", "2/3", 0.0651], ["Mn", "6h", 0.8291, 0.6582, 0.25], ["Ru", "2a", 0, 0, 0]], "relaxed_in": "r²SCAN", "starting_structure": "a calculated one, made by putting other elements into a structure from the Materials Project or the Crystallography Open Database and relaxing it with the learned potential PET-OMat"}, "values": {"log_moment_slope_with_log_volume": 1.44, "hydrostatic_bulk_modulus_GPa": 157}, "ground_state": {"method": "r²SCAN", "program": "dft", "energy_above_hull_meV_per_atom": 0, "magnetic_order": "antiferromagnetic"}, "notes_on_the_results": {"notes": ["With 2% less and more volume (steps of 0.02 in ln V), and the shape and atoms relaxed, in the same magnetic order, the pressure changes by +3.28 and −3.02 GPa, which is a bulk modulus of 157 GPa. Each 1% of volume changes a by 0.36% and c by 0.29%.", "The integral of the spin density's size, which is 1.74 μB per atom, changes by −2.95% when squeezed and by +2.79% when stretched, so d ln m/d ln V is 1.44.", "The remaining notes are on the crystal's structure and ground state.", "In its magnetic order, a distortion strains the crystal by up to 1.1% and shifts atoms by up to 0.09 Å, which is averaged out in the structure that is given."]}, "run_times": {"this_property": ["r²SCAN relaxation in a fixed cell, 7 runs (24 atoms, 250 k-points, spin-polarised): from 2.8 min (4 steps) to 4.1 min (6 steps) on 16 vCPUs (Intel Xeon), summing to 24 min."]}}